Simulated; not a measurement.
{"film": "amorphous InGaZnO₄ (cooled at 3 K/ps)", "defect": "two H in an oxygen vacancy", "method": "Plane-wave PAW DFT in VASP 6.6.1, with the potentials In_d, Ga_d_GW, Zn, O and H, at 450 eV, in a periodic amorphous cell of about 72 metal atoms, made self-consistent at the one k-point (¼, ¼, ¼). Each run begins with a rough one in PBEsol, which in a charged cell gives a BRMIX warning, as it starts from neutral atoms. Every run is a single point at a structure that r²SCAN relaxed in our DFT code, in a cell that a learned potential had quenched. A defect's structure is a minimum from a search about one site. It needn't be the lowest there, nor its charge the stable one. The cell has one defect for about 100 O, and a uniform background cancels any charge. Its O are matched to the perfect film's by the least movement, which also names any vacant site, and a distance from the defect is from the nearest of that site and its H. r²SCAN and LAK are meta-GGAs, and HSE06 is a screened hybrid. A quadrupole coupling, as NMR sees it, is C_Q = eQV_zz/h, where V_zz is the largest principal value in size of the electric field gradient at the nucleus, with the atoms at rest and no spin. η is that tensor's asymmetry, from 0 to 1, and near 1 the sign of C_Q means little. Q is 2.85783 for ²H, −25.58 for ¹⁷O, 772 for ¹¹⁵In, 107 for ⁷¹Ga and 122 for ⁶⁷Zn, in mb (Pyykkö, Mol. Phys. 116, 1328, 2018), the last good to 8%. The cores are frozen, so their polarisation is left out. The atoms described are any H, any hydroxyl's O, the nearest metal to any H on metal and, where electrons are trapped, the nearby metal or pair of metals whose spheres gain most s electrons in r²SCAN. Beside an H, those must also match the metals that hold the electrons in our DFT code. If that leaves no O or no metal, the most changed one is added, which is that within 4 Å whose 1s level the defect moves most, up or down. In, Ga and Zn count as bonded to O within 2.65, 2.35 and 2.5 Å, and to H within 2.45, 2.2 and 2.25, and H to O within 1.3. Sites with no such form, which can be most of them, give no value. Two sites that lead to one form count once, and a quantity is over those that have it in all its methods.", "film's_making": "The film is modelled by 8 cubic, periodic and stoichiometric cells of 168 atoms, with no surface and no hydrogen of their own. A learned potential cooled each from a melt, at 3 K/ps from 1,900 to 700 K, at no pressure. r²SCAN relaxed the cells to zero pressure, though a cube keeps a shear stress of about 1 GPa, and aged them: it put a vacancy (neutral, and +2) or a proton at each O, or a hydride beside each metal atom, relaxed, undid that and relaxed again, and kept any form that was over 0.04 eV lower with no O–O or metal–metal bond. A wider search can still find lower ones. A sputtered or ALD film isn't made so, and its structure may differ.", "known_errors": "Against PySCF's r²SCAN with all electrons in 11 small molecules, the gradients at In, Ga and Zn were on average 10 to 12% too small with the usual potentials, and 2 to 4% with semicore ones, which free the next s and p shells. With either they were about 4% too small at O, and 3% too large at H. In four cells of amorphous InGaZnO₄, semicore potentials raised In's by 10%, Ga's by 9% and Zn's by 4%. No value here is corrected for that. In five defects' cells with the usual potentials, a cutoff of 600 eV or four k-points moved an element's in r²SCAN by under 1% on average. No larger cell was tried, and no second code has repeated a film.", "lab_check": "Against seven measured couplings of Zn, Ga and O in crystalline oxides and hydroxides, r²SCAN's median miss was 20%, which misses our bar of 15%, LAK's 20% and HSE06's 18%. r²SCAN's were 20 to 26% too small at three Ga, 43% at the one Zn, and up to 17% too large at three O. With semicore potentials, which we tried afterwards, its median miss was 18%. We found none at In or H, or in a film.", "summary_of": "Quadrupole couplings", "density_g/cm³": 5.88, "cells": 8, "the size of ²H's C_Q at a hydroxyl's H at charge +2, in MHz": {"values": 8, "how_many_of_those_are_of_a_form_that": {"leaves a lasting rearrangement of the film": 2}, "mean": {"r²SCAN": 0.238, "LAK": 0.236, "HSE06": 0.239}, "standard_deviation": {"r²SCAN": 0.048, "LAK": 0.049, "HSE06": 0.048}, "least": {"r²SCAN": 0.147, "LAK": 0.142, "HSE06": 0.147}, "most": {"r²SCAN": 0.295, "LAK": 0.296, "HSE06": 0.296}}, "the size of ²H's C_Q at an H on metal at charge +2, in MHz": {"values": 8, "how_many_of_those_are_of_a_form_that": {"leaves a lasting rearrangement of the film": 2}, "mean": {"r²SCAN": 0.058, "LAK": 0.061, "HSE06": 0.06}, "standard_deviation": {"r²SCAN": 0.016, "LAK": 0.016, "HSE06": 0.016}, "least": {"r²SCAN": 0.029, "LAK": 0.03, "HSE06": 0.029}, "most": {"r²SCAN": 0.079, "LAK": 0.081, "HSE06": 0.082}}, "the size of ²H's C_Q at an H on metal at charge 0, in MHz": {"values": 16, "how_many_of_those_are_of_a_form_that": {"leaves a lasting rearrangement of the film": 2}, "mean": {"r²SCAN": 0.061, "LAK": 0.064, "HSE06": 0.063}, "standard_deviation": {"r²SCAN": 0.012, "LAK": 0.013, "HSE06": 0.012}, "least": {"r²SCAN": 0.04, "LAK": 0.042, "HSE06": 0.042}, "most": {"r²SCAN": 0.085, "LAK": 0.089, "HSE06": 0.086}, "mean_by_the_atom's_neighbours,_or_for_a_hydroxyl's_H_by_its_O's": {"In (3 values)": {"r²SCAN": 0.055, "LAK": 0.058, "HSE06": 0.056}, "InZn (3 values)": {"r²SCAN": 0.06, "LAK": 0.062, "HSE06": 0.062}}}, "the size of ¹¹⁵In's C_Q at the nearest metal to an H on metal at charge 0, in MHz": {"values": 7, "how_many_of_those_are_of_a_form_that": {"leaves a lasting rearrangement of the film": 1}, "mean": {"r²SCAN": 310, "LAK": 306, "HSE06": 324}, "standard_deviation": {"r²SCAN": 91, "LAK": 90, "HSE06": 95}, "least": {"r²SCAN": 155, "LAK": 154, "HSE06": 163}, "most": {"r²SCAN": 401, "LAK": 397, "HSE06": 418}}, "the size of ¹⁷O's C_Q at a hydroxyl's O at charge +2, in MHz": {"values": 8, "how_many_of_those_are_of_a_form_that": {"leaves a lasting rearrangement of the film": 2}, "mean": {"r²SCAN": 5.12, "LAK": 5.41, "HSE06": 5.13}, "standard_deviation": {"r²SCAN": 1.23, "LAK": 1.21, "HSE06": 1.22}, "least": {"r²SCAN": 2.78, "LAK": 3.14, "HSE06": 2.78}, "most": {"r²SCAN": 6.85, "LAK": 7.09, "HSE06": 6.91}}, "the size of ¹⁷O's C_Q at the most changed O within 4 Å at charge 0, in MHz": {"values": 8, "how_many_of_those_are_of_a_form_that": {"leaves a lasting rearrangement of the film": 1}, "mean": {"r²SCAN": 4.47, "LAK": 4.2, "HSE06": 4.67}, "standard_deviation": {"r²SCAN": 1.57, "LAK": 1.44, "HSE06": 1.61}, "least": {"r²SCAN": 2.15, "LAK": 2.03, "HSE06": 2.33}, "most": {"r²SCAN": 6.19, "LAK": 5.73, "HSE06": 6.44}}, "the size of ⁶⁷Zn's C_Q at the nearest metal to an H on metal at charge 0, in MHz": {"values": 4, "mean": {"r²SCAN": 23.7, "LAK": 24.0, "HSE06": 24.8}, "standard_deviation": {"r²SCAN": 11.6, "LAK": 11.6, "HSE06": 12.2}, "least": {"r²SCAN": 14.0, "LAK": 14.1, "HSE06": 14.6}, "most": {"r²SCAN": 40.4, "LAK": 40.8, "HSE06": 42.3}}, "the size of ⁷¹Ga's C_Q at the nearest metal to an H on metal at charge +2, in MHz": {"values": 5, "how_many_of_those_are_of_a_form_that": {"leaves a lasting rearrangement of the film": 2}, "mean": {"r²SCAN": 14.8, "LAK": 14.9, "HSE06": 15.6}, "standard_deviation": {"r²SCAN": 6.0, "LAK": 6.0, "HSE06": 6.0}, "least": {"r²SCAN": 7.5, "LAK": 7.6, "HSE06": 8.4}, "most": {"r²SCAN": 24.2, "LAK": 24.4, "HSE06": 25.0}}, "the size of ⁷¹Ga's C_Q at the nearest metal to an H on metal at charge 0, in MHz": {"values": 5, "how_many_of_those_are_of_a_form_that": {"leaves a lasting rearrangement of the film": 1}, "mean": {"r²SCAN": 20.5, "LAK": 20.5, "HSE06": 21.4}, "standard_deviation": {"r²SCAN": 8.3, "LAK": 8.3, "HSE06": 8.4}, "least": {"r²SCAN": 12.2, "LAK": 12.1, "HSE06": 13.1}, "most": {"r²SCAN": 32.6, "LAK": 32.5, "HSE06": 33.7}}}